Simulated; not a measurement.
{"formula": "NiRuSe4", "space_group": "P2_1/c", "property": "shifts of the vibrations at Γ with pressure", "method": {"name": "harmonic modes at Γ, from force constants by displacements in r²SCAN, in cells with 1% less and more volume, with the shape and atoms relaxed, in the same magnetic order", "program": "The DFT code, with our own scripts for the modes and their slopes", "known_error": "We haven't tested a magnet's slopes against measurement, but in 14 insulators without moments, half of 62 measured slopes, all under 10 cm⁻¹ per GPa, were met within 0.4."}, "notes": ["A Grüneisen parameter is −d ln ν/d ln V, and a slope is that times the frequency over the bulk modulus, both at zero pressure and 0 K.", "In our tests, two codes' Grüneisen parameters differed by up to 0.15 for lines above 170 cm⁻¹, and mostly by up to 0.4 for those from 90 to 150, and none under 90 was compared. For a line near 90 cm⁻¹ that pressure softens fast, they were −5.9 and −4.4.", "Polar modes are taken at their transverse frequencies.", "In our tests on 20 non-magnetic metals in r²SCAN, 1.5 times the k-points along each axis changed the highest line's Grüneisen parameter by 3% or less in 18, and by 10 and 14% in the other two.", "The cell's angles change too, so the axes' changes needn't add up to the volume's.", "The k-points can move a metal's low modes far: in our tests a denser mesh raised one by half in one metal, and made a large imaginary one real in another.", "The remaining notes are on the crystal's structure and ground state.", "r²SCAN's large moments can open a gap in a chalcogenide or pnictide of Fe, Co or Ni that is really a metal, as FeSe is, though a real gap may also be over twice as wide.", "r²SCAN can choose the wrong magnetic order, or give one to a crystal that really has none."], "structure": {"cell": {"a": 6.002, "b": 6.006, "c": 6.004, "beta": 90.21}, "sites": [["Ni", "2a", 0, 0, 0], ["Ru", "2d", 0.5, 0, 0.5], ["Se", "4e", 0.1194, 0.115, 0.3866], ["Se", "4e", 0.3871, 0.6204, 0.3789]], "relaxed_in": "r²SCAN", "starting_structure": "a calculated one, made by putting other elements into a structure from the Materials Project or the Crystallography Open Database and relaxing it with the learned potential PET-OMat"}, "values": {"highest_mode_slope_cm-1_per_GPa": 3.5, "highest_mode_gruneisen_parameter": 1.42, "least_gruneisen_parameter_of_modes_from_50_cm-1": 0.7, "modes": [{"frequency_cm-1": 111, "symmetry": "Au", "allowed_in": "infrared", "gruneisen_parameter": 0.7, "slope_cm-1_per_GPa": 0.7, "kinetic_energy_and_motion": "Se 67%, Ru 30%"}, {"frequency_cm-1": 113, "symmetry": "Bu", "allowed_in": "infrared", "gruneisen_parameter": 0.8, "slope_cm-1_per_GPa": 0.8, "kinetic_energy_and_motion": "Se 69%, Ni 18%"}, {"frequency_cm-1": 119, "symmetry": "Bu", "allowed_in": "infrared", "gruneisen_parameter": 0.7, "slope_cm-1_per_GPa": 0.8, "kinetic_energy_and_motion": "Se 61%, Ni 26%"}, {"frequency_cm-1": 124, "symmetry": "Au", "allowed_in": "infrared", "gruneisen_parameter": 1.0, "slope_cm-1_per_GPa": 1.1, "kinetic_energy_and_motion": "Se 63%, Ni 28%"}, {"frequency_cm-1": 129, "symmetry": "Au", "allowed_in": "infrared", "gruneisen_parameter": 1.1, "slope_cm-1_per_GPa": 1.3, "kinetic_energy_and_motion": "Ni 45%, Se 44%"}, {"frequency_cm-1": 137, "symmetry": "Au", "allowed_in": "infrared", "gruneisen_parameter": 1.0, "slope_cm-1_per_GPa": 1.3, "kinetic_energy_and_motion": "Se 46%, Ni 41%"}, {"frequency_cm-1": 162, "symmetry": "Bu", "allowed_in": "infrared", "gruneisen_parameter": 2.1, "slope_cm-1_per_GPa": 3.2, "kinetic_energy_and_motion": "Ni 78%"}, {"frequency_cm-1": 164, "symmetry": "Ag", "allowed_in": "Raman", "gruneisen_parameter": 1.2, "slope_cm-1_per_GPa": 1.9, "kinetic_energy_and_motion": "Se 100%"}, {"frequency_cm-1": 171, "symmetry": "Bg", "allowed_in": "Raman", "gruneisen_parameter": 1.44, "slope_cm-1_per_GPa": 2.3, "kinetic_energy_and_motion": "Se 100%"}, {"frequency_cm-1": 172, "symmetry": "Au", "allowed_in": "infrared", "gruneisen_parameter": 1.74, "slope_cm-1_per_GPa": 2.8, "kinetic_energy_and_motion": "Ni 52%, Se 27%, Ru 22%"}, {"frequency_cm-1": 175, "symmetry": "Bu", "allowed_in": "infrared", "gruneisen_parameter": 1.9, "slope_cm-1_per_GPa": 3.1, "kinetic_energy_and_motion": "Ni 71%, Se 16%"}, {"frequency_cm-1": 178, "symmetry": "Bu", "allowed_in": "infrared", "gruneisen_parameter": 1.44, "slope_cm-1_per_GPa": 2.4, "kinetic_energy_and_motion": "Se 45%, Ni 37%, Ru 18%"}, {"frequency_cm-1": 178, "symmetry": "Au", "allowed_in": "infrared", "gruneisen_parameter": 1.61, "slope_cm-1_per_GPa": 2.7, "kinetic_energy_and_motion": "Se 61%, Ni 33%"}, {"frequency_cm-1": 182, "symmetry": "Au", "allowed_in": "infrared", "gruneisen_parameter": 1.73, "slope_cm-1_per_GPa": 3.0, "kinetic_energy_and_motion": "Se 44%, Ni 42%"}, {"frequency_cm-1": 185, "symmetry": "Ag", "allowed_in": "Raman", "gruneisen_parameter": 1.35, "slope_cm-1_per_GPa": 2.4, "kinetic_energy_and_motion": "Se 100%"}, {"frequency_cm-1": 185, "symmetry": "Bu", "allowed_in": "infrared", "gruneisen_parameter": 1.41, "slope_cm-1_per_GPa": 2.5, "kinetic_energy_and_motion": "Se 82%"}, {"frequency_cm-1": 190, "symmetry": "Bg", "allowed_in": "Raman", "gruneisen_parameter": 1.42, "slope_cm-1_per_GPa": 2.6, "kinetic_energy_and_motion": "Se 100%"}, {"frequency_cm-1": 198, "symmetry": "Bg", "allowed_in": "Raman", "gruneisen_parameter": 1.26, "slope_cm-1_per_GPa": 2.4, "kinetic_energy_and_motion": "Se 100%; stretches Ru–Se"}, {"frequency_cm-1": 199, "symmetry": "Bu", "allowed_in": "infrared", "gruneisen_parameter": 2.09, "slope_cm-1_per_GPa": 4.0, "kinetic_energy_and_motion": "Se 70%, Ni 29%"}, {"frequency_cm-1": 204, "symmetry": "Au", "allowed_in": "infrared", "gruneisen_parameter": 1.88, "slope_cm-1_per_GPa": 3.6, "kinetic_energy_and_motion": "Se 68%, Ni 30%"}, {"frequency_cm-1": 211, "symmetry": "Ag", "allowed_in": "Raman", "gruneisen_parameter": 1.3, "slope_cm-1_per_GPa": 2.6, "kinetic_energy_and_motion": "Se 100%; stretches Ru–Se"}, {"frequency_cm-1": 212, "symmetry": "Ag", "allowed_in": "Raman", "gruneisen_parameter": 1.17, "slope_cm-1_per_GPa": 2.4, "kinetic_energy_and_motion": "Se 100%"}, {"frequency_cm-1": 217, "symmetry": "Bu", "allowed_in": "infrared", "gruneisen_parameter": 1.93, "slope_cm-1_per_GPa": 4.0, "kinetic_energy_and_motion": "Ru 57%, Se 38%; stretches Ru–Se"}, {"frequency_cm-1": 221, "symmetry": "Au", "allowed_in": "infrared", "gruneisen_parameter": 1.98, "slope_cm-1_per_GPa": 4.2, "kinetic_energy_and_motion": "Ru 55%, Se 37%; stretches Ru–Se"}, {"frequency_cm-1": 225, "symmetry": "Ag", "allowed_in": "Raman", "gruneisen_parameter": 0.79, "slope_cm-1_per_GPa": 1.7, "kinetic_energy_and_motion": "Se 100%; stretches Se–Se"}, {"frequency_cm-1": 231, "symmetry": "Au", "allowed_in": "infrared", "gruneisen_parameter": 2.02, "slope_cm-1_per_GPa": 4.4, "kinetic_energy_and_motion": "Ru 60%, Se 39%; stretches Ru–Se"}, {"frequency_cm-1": 237, "symmetry": "Bg", "allowed_in": "Raman", "gruneisen_parameter": 1.17, "slope_cm-1_per_GPa": 2.6, "kinetic_energy_and_motion": "Se 100%; stretches Ru–Se"}, {"frequency_cm-1": 243, "symmetry": "Bu", "allowed_in": "infrared", "gruneisen_parameter": 1.74, "slope_cm-1_per_GPa": 4.0, "kinetic_energy_and_motion": "Ru 56%, Se 38%; stretches Ru–Se"}, {"frequency_cm-1": 248, "symmetry": "Bg", "allowed_in": "Raman", "gruneisen_parameter": 1.07, "slope_cm-1_per_GPa": 2.5, "kinetic_energy_and_motion": "Se 100%; stretches Se–Se"}, {"frequency_cm-1": 251, "symmetry": "Au", "allowed_in": "infrared", "gruneisen_parameter": 1.75, "slope_cm-1_per_GPa": 4.2, "kinetic_energy_and_motion": "Ru 57%, Se 40%; stretches Ru–Se"}, {"frequency_cm-1": 252, "symmetry": "Ag", "allowed_in": "Raman", "gruneisen_parameter": 0.8, "slope_cm-1_per_GPa": 1.9, "kinetic_energy_and_motion": "Se 100%; stretches Se–Se"}, {"frequency_cm-1": 254, "symmetry": "Bg", "allowed_in": "Raman", "gruneisen_parameter": 0.83, "slope_cm-1_per_GPa": 2.0, "kinetic_energy_and_motion": "Se 100%; stretches Se–Se"}, {"frequency_cm-1": 259, "symmetry": "Bu", "allowed_in": "infrared", "gruneisen_parameter": 1.42, "slope_cm-1_per_GPa": 3.5, "kinetic_energy_and_motion": "Ru 63%, Se 35%; stretches Ru–Se"}], "bulk_modulus_GPa": 105, "percent_change_of_axes_for_1_percent_of_volume": {"a": 0.36, "b": 0.32, "c": 0.32}}, "ground_state": {"method": "r²SCAN", "program": "dft", "energy_above_hull_meV_per_atom": 8, "magnetic_order": "antiferromagnetic"}, "notes_on_the_results": {"notes": ["A separate calculation of its harmonic spectrum, by frozen waves, found no imaginary mode at its own wavevectors."]}, "run_times": {"this_property": ["r²SCAN relaxation in a fixed cell, 7 runs (12 atoms, 180 k-points, spin-polarised): from 31 s (1 step) to 57 s (3 steps) on 16 vCPUs (AMD EPYC), summing to 5.5 min.", "r²SCAN finite-difference Γ-point phonons with their ground state, 3 runs (12 atoms, 392 k-points, spin-polarised): 30 to 39 min each on 16 vCPUs (AMD EPYC), summing to 98 min.", "Together these used 28 vCPU-hours."]}}